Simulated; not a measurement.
{"formula": "Be2InO2(PO4)", "space_group": "C2/c", "property": "electric field gradients and quadrupole couplings", "method": {"name": "r²SCAN", "program": "dft", "known_error": "In our tests on 74 crystals, 83 quadrupole couplings of various elements lay typically 10% from the measured ones, and within 25% four times in five, though small ones can be far off."}, "notes": ["The gradients are for atoms at rest. Vzz is the tensor's principal value of largest size. A coupling is the size of eQVzz/h, for the isotope's tabulated quadrupole moment Q (Stone, IAEA, INDC(NDS)-0833, 2021). A site's number counts its element's sites in the structure's order.", "Spin–orbit coupling is left out, which can move the gradients at and beside In. In our tests it moved some heavy elements' by next to nothing, and Bi's in Bi₂Se₃ by over half.", "The remaining notes are on the crystal's structure and ground state.", "The gap in r²SCAN is typically 20 to 30% too narrow, by our tests."], "caution": "Some of these results are doubtful; see the notes after them.", "values": {"sites": {"Be": {"Vzz_1e21_V_per_m2": 0.48, "asymmetry": 0.14, "isotope": "9Be", "quadrupole_coupling_size_MHz": 0.615, "highest_NQR_line_MHz": 0.309}, "In": {"Vzz_1e21_V_per_m2": -10.3, "asymmetry": 0.87, "Vzz_axis": "at 44° to its shortest bond (to O)", "isotope": "115In", "quadrupole_coupling_size_MHz": 192, "highest_NQR_line_MHz": 30.0}, "P": {"Vzz_1e21_V_per_m2": -3.57, "asymmetry": 0.79}, "O1": {"Vzz_1e21_V_per_m2": 9.5, "asymmetry": 0.13, "isotope": "17O", "quadrupole_coupling_size_MHz": 5.88, "highest_NQR_line_MHz": 1.76}, "O2": {"Vzz_1e21_V_per_m2": 8.65, "asymmetry": 0.81, "isotope": "17O", "quadrupole_coupling_size_MHz": 5.36, "highest_NQR_line_MHz": 1.46}, "O3": {"Vzz_1e21_V_per_m2": 2.17, "asymmetry": 0.69, "isotope": "17O", "quadrupole_coupling_size_MHz": 1.34, "highest_NQR_line_MHz": 0.373}}}, "structure": {"cell": {"a": 9.49, "b": 10.426, "c": 4.966, "beta": 114.64}, "sites": [["Be", "8f", 0.2259, 0.0786, 0.3629], ["In", "4e", 0, 0.8934, 0.25], ["P", "4e", 0, 0.299, 0.25], ["O", "8f", 0.1015, 0.3738, 0.522], ["O", "8f", 0.1064, 0.2099, 0.1581], ["O", "8f", 0.1635, 0.0289, 0.5988]], "relaxed_in": "r²SCAN", "starting_structure": "a calculated one from the Alexandria database"}, "ground_state": {"method": "r²SCAN", "program": "dft", "energy_above_hull_meV_per_atom": 81, "magnetic_order": "none"}, "notes_on_the_results": {"notes": ["By Löwdin's projections, In's p orbital along the axis of Vzz holds 0.38 electrons, and the two across it 0.32 each on average. These counts move charge from anions to cations, so they compare only between sites with like neighbours, and to about 0.03 electron. In our tests an imbalance of under 0.2 electron followed the gradient poorly.", "Where the asymmetry is near 1, Vzz's sign and axis say little."]}, "run_times": {"this_property": ["r²SCAN single point with electric field gradients (20 atoms, 192 k-points): 13 s on 16 vCPUs (Intel Xeon).", "r²SCAN single point (20 atoms, 192 k-points): 14 s on 16 vCPUs (Intel Xeon).", "Together these used 7.2 vCPU-minutes."]}}